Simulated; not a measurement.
{"subject": "Segregation of As in place of Si, at charge +1, to the Σ5 (310)[001] symmetric tilt boundary of Si (diamond)", "series": ["Guests in place of Si at the Σ5 (310)[001] symmetric tilt boundary of Si (diamond), in which the guest or its charge changes", "As in place of Si, at charge +1, at the grain boundaries of Si (diamond), in which the boundary changes"], "method": "Plane-wave PAW r²SCAN, at a cutoff of 390 eV, with no spin–orbit coupling, zero-point energy or entropy. The periodic cell has 144 sites and one guest for every 0.94 nm² of the boundary, 10.2 Å from its images. Its size is fixed, and its second boundary is 15.6 Å away. The learned potential PET-MAD proposed forms at the boundary from 48 starts, and another from 90 more. r²SCAN relaxed 9 of those forms, mostly the likeliest to be lowest, and then 9 distortions of its lowest. The perfect crystal, in a cell of 216 sites, was searched likewise. Throughout, the perfect crystal included, the guest replaces one Si atom. It may prefer another sort of site, which isn't compared here. A guest beside a vacancy wasn't tried, and a large one may lie lower there. Relaxations ran to 0.015 eV/Å, looser than the program's default, on 6 k-points with a Gaussian smearing of 0.01 eV. Each energy is a single point, with a search for lower electronic states, extrapolated to no smearing. The other cells' meshes are about as dense. The other methods are such single points on r²SCAN's lowest structures, scaled to their own volume of Si: HSE06 (300 eV, lengths × 0.999), DD-PBE0 (300 eV, lengths × 1.0024) and PBEsol (300 eV, lengths × 0.9978). DD-PBE0 is the dielectric-dependent hybrid, with 8.5% of exact exchange, from r²SCAN's ε∞ of the crystal. The hybrids' search is the program's lighter one, without its test of stability. The cell's charge is fixed, on a uniform background. No energy or level is corrected for its images, whose effect only partly cancels between sites, and the boundary has no space charge of its own. Levels are one-electron energies, averaged over the k-points and counted from the perfect crystal's valence edge in the same method. Up to four near the gap are listed, if they lie in it or have a fifth of their weight near the guest. Neighbours are an element's atoms up to 1.25 times as far as its nearest. A Bader charge is left out where the program warned that the basins are ill-defined. A segregation energy is a form's energy less that of the guest's lowest form in the perfect crystal, so a negative one means that the boundary binds it. For that, the perfect crystal's form was copied to places in the middle of a grain of the same cell and relaxed there, and their mean is the zero. The other methods take one copy, and are corrected by how far that lies from the mean in r²SCAN. Whether the guest would dissolve or precipitate isn't tested.", "known_errors": "In our tests on 11 cases in semiconductors, twice the area moved the lowest segregation energy by 0.02 eV on average (5% of the mean size, and at most 0.15 eV). Harder searches on other potentials found a form over 0.05 eV lower, in the bulk or at the boundary, in none of 20 random cases.", "lab_check": "Too few measurements could be compared to pass or fail our segregation energies in semiconductors. The mean error of r²SCAN was 0.62 eV for 3 enthalpies in polycrystalline Si (52% of their size, with all of ours too weakly bound). The median of three of our higher-energy boundaries stood for a polycrystal.", "clean_boundary": {"method": "r²SCAN", "crystal": "diamond", "sigma": 5, "disorientation_deg": 36.87, "energy_J_m2": 0.403, "excess_volume_A": 0.14, "work_of_separation_J_m2": 2.89, "roomiest_hole_radius_A": 2.53, "roomiest_hole_radius_in_the_bulk_A": 2.36, "repeat_in_coincidence_cells": 1, "found_by": "A search of 964 trials on interatomic potentials, ranked by the learned PET-MAD, varied the grains' slide, the boundary's number of atoms and its repeat, at the crystal's composition. r²SCAN relaxed the lowest candidates, and this is the lowest of those that ended soundly, or the simplest that ties with it."}, "gap_of_the_perfect_crystal_eV": {"r²SCAN": 0.77, "HSE06": 1.13, "DD-PBE0": 0.99, "PBEsol": 0.47}, "in_the_perfect_crystal": [{"form": "in place of Si", "r²SCAN": {"site_without_the_guest": {"neighbours": "4 Si at a mean 2.36 Å", "Voronoi_volume_A3": 20.2}, "guest_to_neighbours_A": {"Si": [2.42, 2.42, 2.42, 2.42]}, "guest_Voronoi_volume_A3": 21.5, "largest_move_of_the_host_A": 0.07, "guest_Bader_charge_e": -1.21, "levels": []}}], "in_a_grains_middle": [{"form": "in place of Si", "r²SCAN": {"site_without_the_guest": {"neighbours": "4 Si at a mean 2.35 Å", "Voronoi_volume_A3": 20.2}, "guest_to_neighbours_A": {"Si": [2.41, 2.42, 2.43, 2.43]}, "guest_Voronoi_volume_A3": 21.4, "largest_move_of_the_host_A": 0.07, "levels": [{"eV": 0.81, "filling": 0.0, "share_on_the_guest": 0.04, "share_within_3.2_A": 0.2}], "copies_from_their_mean_eV": [-0.01, 0.0, 0.0, 0.0, 0.0, 0.01]}, "HSE06": {"levels": []}}], "at_the_boundary": [{"form": "in place of Si, 1.9 Å from the plane", "such_places_per_nm2": 4.27, "r²SCAN": {"site_without_the_guest": {"neighbours": "4 Si at a mean 2.36 Å", "Voronoi_volume_A3": 20.6}, "guest_to_neighbours_A": {"Si": [2.39, 2.4, 2.44, 2.45]}, "guest_Voronoi_volume_A3": 21.7, "largest_move_of_the_host_A": 0.07, "levels": [], "segregation_energy_eV": -0.14}, "HSE06": {"levels": []}}, {"form": "in place of Si, 2.7 Å from the plane (the tightest site)", "such_places_per_nm2": 4.27, "r²SCAN": {"site_without_the_guest": {"neighbours": "4 Si at a mean 2.33 Å", "Voronoi_volume_A3": 19.4}, "guest_to_neighbours_A": {"Si": [2.38, 2.39, 2.39, 2.43]}, "guest_Voronoi_volume_A3": 20.6, "largest_move_of_the_host_A": 0.07, "guest_Bader_charge_e": -1.29, "levels": [], "segregation_energy_eV": -0.07}}, {"form": "in place of Si, 0.9 Å from the plane", "such_places_per_nm2": 4.27, "r²SCAN": {"site_without_the_guest": {"neighbours": "4 Si at a mean 2.38 Å", "Voronoi_volume_A3": 21.2}, "guest_to_neighbours_A": {"Si": [2.4, 2.44, 2.45, 2.51]}, "guest_Voronoi_volume_A3": 22.6, "largest_move_of_the_host_A": 0.08, "levels": [{"eV": 0.82, "filling": 0.0, "share_on_the_guest": 0.05, "share_within_3.2_A": 0.2}], "segregation_energy_eV": -0.06}}, {"form": "in place of Si, 0.4 Å from the plane", "such_places_per_nm2": 4.27, "r²SCAN": {"site_without_the_guest": {"neighbours": "4 Si at a mean 2.39 Å", "Voronoi_volume_A3": 21.2}, "guest_to_neighbours_A": {"Si": [2.42, 2.44, 2.44, 2.52]}, "guest_Voronoi_volume_A3": 22.7, "largest_move_of_the_host_A": 0.09, "levels": [], "segregation_energy_eV": -0.06}}, {"form": "in place of Si, 1.0 Å from the plane", "such_places_per_nm2": 4.27, "r²SCAN": {"site_without_the_guest": {"neighbours": "4 Si at a mean 2.35 Å", "Voronoi_volume_A3": 20.0}, "guest_to_neighbours_A": {"Si": [2.38, 2.4, 2.42, 2.46]}, "guest_Voronoi_volume_A3": 21.2, "largest_move_of_the_host_A": 0.07, "levels": [], "segregation_energy_eV": -0.04}}, {"form": "in place of Si, 3.6 Å from the plane", "such_places_per_nm2": 4.27, "r²SCAN": {"site_without_the_guest": {"neighbours": "4 Si at a mean 2.36 Å", "Voronoi_volume_A3": 19.8}, "guest_to_neighbours_A": {"Si": [2.39, 2.4, 2.44, 2.46]}, "guest_Voronoi_volume_A3": 21.0, "largest_move_of_the_host_A": 0.08, "guest_Bader_charge_e": -1.19, "levels": [{"eV": 0.8, "filling": 0.0, "share_on_the_guest": 0.04, "share_within_3.2_A": 0.21}], "segregation_energy_eV": -0.01}}, {"form": "in place of Si, 2.6 Å from the plane (the roomiest site)", "such_places_per_nm2": 4.27, "r²SCAN": {"site_without_the_guest": {"neighbours": "4 Si at a mean 2.38 Å", "Voronoi_volume_A3": 21.3}, "guest_to_neighbours_A": {"Si": [2.43, 2.44, 2.45, 2.46]}, "guest_Voronoi_volume_A3": 22.7, "largest_move_of_the_host_A": 0.08, "levels": [{"eV": 0.8, "filling": 0.0, "share_on_the_guest": 0.05, "share_within_3.2_A": 0.25}], "segregation_energy_eV": 0.06}}], "lowest_form": {"segregation_energy_eV": {"r²SCAN": -0.14, "HSE06": -0.13, "DD-PBE0": -0.13, "PBEsol": -0.13}, "agreement": "The methods agree on the sign. In r²SCAN, HSE06, DD-PBE0 and PBEsol the boundary binds the guest. They span 0.01 eV, or 7% of the largest."}, "structure": {"about": "The lowest form at the boundary, relaxed in r²SCAN, in Å, from the guest outwards. The boundary is normal to z.", "cell": [[5.444, 8.608, 0.0], [-5.444, 8.608, 0.0], [0.0, 0.0, 31.271]], "atoms": "As 0.00 0.00 0.00; Si 1.32 -1.79 -0.87; Si -1.37 0.96 -1.72; Si -1.84 -0.41 1.56; Si 1.88 1.18 1.02; Si 0.65 1.88 2.89; Si -0.75 0.09 3.61; Si 2.64 -2.44 0.94; Si 2.73 -0.81 -2.49; Si -2.74 -0.84 -2.48; Si -2.69 2.61 -0.65; Si 0.04 1.75 -3.40; Si -2.81 -2.46 0.90; Si 2.76 2.60 -0.68; Si -0.06 -3.50 -1.61; Si -3.61 1.16 0.99; Si 3.66 -0.40 1.52; Si 1.36 3.43 -2.43; Si -1.38 -2.58 -3.33; Si 1.37 0.00 -4.23; Si -1.37 -4.23 0.22; Si 1.46 -3.15 2.82; Si 4.13 0.95 -1.68; Si -0.34 3.92 2.29; Si -4.17 -1.75 -0.84; Si -1.37 4.40 0.21; Si 0.55 -1.71 4.47; Si -0.34 -4.71 2.29; Si -0.01 -1.73 -5.05; Si -0.05 5.12 -1.62; Si 2.03 2.56 4.65; Si -2.10 0.81 5.42; Si -4.07 0.01 -4.23; Si -1.36 2.62 -5.08; Si 1.37 -5.19 -2.43; Si 4.69 0.09 3.61; Si -2.14 -4.30 3.80; Si -2.14 4.31 3.80; Si -3.41 2.56 4.65; Si 1.47 5.47 2.82; Si 3.35 0.81 5.42; Si -0.81 -3.36 5.48; Si -2.70 0.88 -5.93; Si 2.70 -4.29 -4.19; Si 1.94 -0.88 6.23; Si 2.70 4.31 -4.19; Si 2.74 0.88 -5.93; Si -1.36 -0.87 -6.77; Si 1.35 -3.43 -5.93; Si -1.38 6.03 -3.33; Si 0.59 3.49 6.27; Si -3.50 -0.88 6.23; Si -0.75 1.73 7.12; Si 0.67 -6.75 2.90; Si -0.81 5.25 5.48; Si -0.01 3.47 -6.81; Si 0.03 -6.86 -3.40; Si -2.17 -2.56 7.20; Si 1.37 1.75 -7.63; Si 4.09 -0.87 -6.77; Si -1.36 -5.99 -5.08; Si 1.35 5.18 -5.93; Si 0.60 0.01 7.98; Si 0.59 -5.12 6.28; Si 0.55 6.91 4.47; Si 3.28 -2.56 7.20; Si 0.03 0.00 -8.45; Si 2.70 -2.56 -7.67; Si -0.01 -5.13 -6.81; Si -0.01 6.89 -5.04; Si -2.74 -2.56 -7.67; Si 0.00 -8.61 0.00; Si -4.07 1.75 -7.63; Si -0.78 -1.68 8.88; Si 1.93 -4.30 8.02; Si 1.93 4.31 8.02; Si -4.84 0.01 7.98; Si -2.13 2.58 8.84; Si -1.38 -4.28 -8.53; Si -1.38 4.32 -8.53; Si 1.37 -1.67 -9.42; Si 3.31 2.58 8.84; Si -0.75 -6.88 7.12; Si 1.96 0.88 9.72; Si -5.41 0.00 -8.45; Si -2.72 2.57 -9.38; Si 2.72 2.57 -9.38; Si -1.32 0.80 -10.17; Si 0.56 -3.43 9.72; Si -3.48 0.88 9.72; Si -4.08 -1.67 -9.42; Si -0.04 -3.36 -10.23; Si -2.13 -0.83 10.61; Si 4.12 0.81 -10.17; Si 0.56 5.18 9.72; Si -0.78 3.43 10.56; Si 3.32 -0.83 10.61; Si -0.78 6.93 8.88; Si -0.04 5.24 -10.23; Si -2.68 -0.85 -11.18; Si 2.76 -0.85 -11.18; Si 0.60 1.74 11.46; Si 1.28 3.50 -11.00; Si -0.78 -5.17 10.57; Si 1.93 -2.56 11.42; Si 0.00 1.75 -11.85; Si 1.28 -5.11 -11.00; Si -3.51 -2.56 11.42; Si -0.75 0.02 12.32; Si -1.38 -2.64 -12.05; Si 1.84 0.60 -12.83; Si -2.17 -4.30 12.25; Si -2.17 4.31 12.25; Si 4.69 0.02 12.32; Si 0.59 -1.74 13.17; Si -3.60 0.60 -12.83; Si 0.60 -6.87 11.46; Si -1.38 5.97 -12.05; Si 1.94 2.64 13.22; Si -1.80 2.15 -13.35; Si 2.64 4.19 -12.75; Si 0.00 -6.86 -11.85; Si 2.64 -4.42 -12.75; Si -3.50 2.64 13.22; Si 3.65 2.15 -13.35; Si -2.09 0.94 14.02; Si -0.34 -2.15 -14.12; Si -0.81 -3.50 13.96; Si 3.35 0.94 14.02; Si 0.67 -0.11 -14.72; Si 0.59 6.87 13.17; Si -0.81 5.11 13.96; Si 2.03 -0.81 14.79; Si 1.46 -3.71 -14.65; Si -3.41 -0.81 14.79; Si 0.55 3.45 14.98; Si -4.78 -0.11 -14.72; Si 1.46 4.90 -14.65; Si -0.34 6.45 -14.12; Si -0.76 1.66 -15.43; Si 0.55 -5.15 14.98; Si -2.14 -2.56 -15.63; Si 3.30 -2.56 -15.63; Si -0.76 -6.94 -15.43"}, "run_times": ["relaxations with the learned potential PET-MAD, which propose the guest's sites, 2 runs (144 to 216 atoms): 64 to 98 s each on 16 vCPUs (AMD EPYC).", "r²SCAN relaxation, 31 runs (144 to 216 atoms): 59 to 207 s each on 8 vCPUs (AMD EPYC).", "drawing starts for a learned potential, 2 runs (144 to 216 atoms): 3 s each on 4 vCPUs (AMD EPYC).", "relaxations with a learned potential, and not DFT, 2 runs (144 to 216 atoms): 2 to 3 s each on one shared H100.", "r²SCAN single point, with a search for lower electronic states, in the DFT code, 2 runs (216 atoms): 13 to 22 s each on one H200.", "r²SCAN single point, with a search for lower electronic states, in the DFT code, 14 runs (144 atoms): 195 to 263 s each on 8 vCPUs (AMD EPYC).", "r²SCAN band edges of the perfect crystal (2 atoms): 3 s on 16 vCPUs (AMD EPYC).", "HSE06 stresses of the perfect crystal, for its lattice, in the DFT code (2 atoms): 7 s on 16 vCPUs (AMD EPYC).", "HSE06 single point, with a search for lower electronic states, in the DFT code (144 atoms): 24 s on one H100.", "HSE06 single point, with a search for lower electronic states, in the DFT code, 2 runs (144 atoms): 19 to 24 s each on one H200.", "HSE06 band edges of the perfect crystal (2 atoms): 5 s on 16 vCPUs (AMD EPYC).", "r²SCAN electronic permittivity of the perfect crystal (2 atoms): 3 s on 16 vCPUs (AMD EPYC).", "DD-PBE0 stresses of the perfect crystal, for its lattice, in the DFT code (2 atoms): 12 s on 16 vCPUs (AMD EPYC).", "DD-PBE0 single point, with a search for lower electronic states, in the DFT code, 3 runs (144 atoms): 22 to 25 s each on one H200.", "DD-PBE0 band edges of the perfect crystal (2 atoms): 5 s on 16 vCPUs (AMD EPYC).", "PBEsol stresses of the perfect crystal, for its lattice, in the DFT code (2 atoms): 3 s on 16 vCPUs (AMD EPYC).", "PBEsol single point, with a search for lower electronic states, in the DFT code, 3 runs (144 atoms): 126 to 147 s each on 8 vCPUs (AMD EPYC).", "PBEsol band edges of the perfect crystal (2 atoms): 3 s on 16 vCPUs (AMD EPYC)."]}